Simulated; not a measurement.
{"formula": "ZrTiCSb", "space_group": "P-3m1", "property": "orbital make-up of the electronic states", "method": {"name": "r²SCAN, with Löwdin's projections of the states", "program": "our DFT code", "known_error": "In our tests on 61 crystals, our DFT code and VASP agreed within 0.05 eV on a centre and 1 point on a share nine times in ten, but another choice of orbitals often changes a share by 10 to 60% of itself, and typically moves a centre by 0.1 eV, or by 0.3 for an early metal's d and 0.7 for a metal's p."}, "notes": ["Our DFT code projects the states on free atoms' orbitals, made orthogonal by Löwdin's method, and our own script averages over energy, so counts and shares are approximate.", "A shell's centre is the mean energy of the middle 80% of its filled states, over all its element's atoms, and its marks are the means around their 10% and 90% points. Its count includes its share of the bonds, so a formally empty shell has one too.", "Energies are from the Fermi level, and states are counted down to −17 eV. A shell may have gaps between its marks, so its centre is a mean and needn't be a level. Weight in a distant band can pull a mark far out, and the centre too.", "Densities of states are of both spins, and are converged to about 5%, except beside narrow peaks and in dips. Those at the Fermi level are averaged over about 0.1 eV, so beside a steep edge they take in its tail.", "The rest of the states lies in shells that aren't named, such as most elements' outer s, or in no orbital, as between the atoms. Most metals' empty p shells aren't projected on, so their neighbours' counts and shares take in part of that weight.", "These states are calculated without spin–orbit coupling, which would split Sb 5p."], "values": {"filled_shells": {"Zr 4d": {"electrons_per_atom": 3.0, "centre_eV": null, "lower_mark_eV": null, "upper_mark_eV": -0.5}, "Ti 3d": {"electrons_per_atom": 2.9, "centre_eV": -2.36, "lower_mark_eV": null, "upper_mark_eV": -0.3}, "C 2p": {"electrons_per_atom": 3.3, "centre_eV": -3.42, "lower_mark_eV": -4.8, "upper_mark_eV": -2.5}, "Sb 5s": {"electrons_per_atom": 1.6, "centre_eV": -9.95, "lower_mark_eV": -12.0, "upper_mark_eV": -5.8}, "Sb 5p": {"electrons_per_atom": 3.5, "centre_eV": -3.57, "lower_mark_eV": null, "upper_mark_eV": -1.0}}, "states_at_the_fermi_level_per_eV_per_atom": 0.65, "mean_states_per_eV_per_atom_in_ranges_from_the_fermi_level": {"−1.5 to 0 eV": 0.4, "−0.3 to 0 eV": 0.6, "0 to 0.3 eV": 0.54, "0 to 1.5 eV": 0.55}, "shares_at_the_fermi_level_percent": {"Ti 3d": 46, "Zr 4d": 25, "Sb 5p": 22, "C 2p": 3, "Sb 5s": 1, "the rest": 3}, "states_at_the_fermi_level_per_eV_per_atom_of_its_element": {"Zr 4d": 0.65, "Ti 3d": 1.19, "C 2p": 0.09, "Sb 5s": 0.025, "Sb 5p": 0.57}}, "structure": {"cell": {"a": 3.349, "c": 13.555}, "sites": [["Zr", "2d", "1/3", "2/3", 0.0924], ["Ti", "2d", "1/3", "2/3", 0.4218], ["C", "1a", 0, 0, 0], ["C", "1b", 0, 0, 0.5], ["Sb", "2d", "1/3", "2/3", 0.7353]], "relaxed_in": "r²SCAN", "starting_structure": "a calculated one from the Open Quantum Materials Database"}, "ground_state": {"method": "r²SCAN", "program": "our DFT code", "energy_above_hull_meV_per_atom": 85, "magnetic_order": "none"}, "notes_on_the_results": {"notes": ["Part of Zr 4d lies far down, among the s bands, which pull its lower mark down to −8.2 eV, and can pull its centre too, which comes out at −3.02 eV, so neither is given as a value.", "Part of Ti 3d lies far down, among the s bands, which pull its lower mark down to −6.6 eV, so that isn't given as a value.", "Part of Sb 5p lies far down, among the s bands, which pull its lower mark down to −6.6 eV, so that isn't given as a value.", "Within 1.5 eV of the Fermi level the density of states, per eV and atom and averaged over about 0.1 eV, is highest (0.75) at +1.45 eV. Within 1.5 eV of the Fermi level it is lowest (0.22) at the lower end of that range."]}, "run_times": {"this_property": ["Our DFT code, r²SCAN single point with density of states (8 atoms, 432 k-points, 2,645-point k-mesh for the density of states): 17 s on 16 vCPUs (AMD EPYC)."]}}